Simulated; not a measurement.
{"formula": "V3Ge", "space_group": "Pm-3n", "property": "relaxed structure and ground state", "method": {"name": "r²SCANh", "program": "dft", "in_general": "The crystal is relaxed with density functional theory in a plane-wave PAW code, using r²SCANh, a hybrid of r²SCAN with a tenth of exact exchange, with spin. DFT starts from a learned potential's guess (PET-MAD or PET-OMat) where that lies near the starting structure, and from the starting structure too where the guess goes far. A few collinear magnetic orders are tried wherever a moment survives, and the relaxation keeps the starting symmetry unless such an order lowers it. All this is at 0 K, for perfectly ordered crystals, without zero-point energy, spin–orbit coupling, a Hubbard U or long-range dispersion forces. Here r²SCAN relaxes each crystal first and searches its magnetic orders. r²SCANh then relaxes it again on a coarser k-mesh, and its energy is corrected to the usual mesh by the change that r²SCAN shows between the two. That leaves an error of about 2 meV per atom in an insulator, and up to 20 in a metal. Where both functionals give a crystal no moments and a gap of over 0.15 eV, and r²SCAN shows that the coarser mesh displaces its structure, that is corrected in the same way.", "caveats": ["In a magnetic alloy or element, r²SCANh has several states of the d orbitals, and one of lower symmetry may lie below this one. In our tests in HSE06 one did in four of eight such metals, by 0.04 to 0.21 eV per atom. Opposed spins can themselves lower the symmetry and reach such a state, so the difference between the two orders may be off by as much."]}, "notes": ["In a magnetic alloy or element, r²SCANh has several states of the d orbitals, and one of lower symmetry may lie below this one. In our tests in HSE06 one did in four of eight such metals, by 0.04 to 0.21 eV per atom. Opposed spins can themselves lower the symmetry and reach such a state, so the difference between the two orders may be off by as much."], "values": {"volume_Å3_per_atom": 13.27, "density_g_per_cm3": 7.05, "band_gap_eV": 0.0, "magnetic_order": "ferrimagnetic", "net_spin_moment_μB_per_formula_unit": 0.44, "largest_atomic_spin_moment_μB": 1.1}, "structure": {"cell": {"a": 4.736}, "sites": [["V", "6c", 0.25, 0, 0.5], ["Ge", "2a", 0, 0, 0]], "relaxed_in": "r²SCANh", "starting_structure": "a measured one from the Crystallography Open Database", "before_relaxation": {"space_group": "Pm-3n", "cell": {"a": 4.775}, "sites": [["V", "6c", 0.25, 0, 0.5], ["Ge", "2a", 0, 0, 0]]}}, "measured": ["Measured at an unlisted temperature: a = 4.775 Å (Soviet Physics - Solid State (New York) 20, 2090, 1978; COD 1538974). The relaxed volume is 2.4% smaller."], "notes_on_the_results": {"notes": ["Relaxed V₃Ge: space group Pm-3n, 8 atoms in the primitive cell, 13.27 Å³ per atom, 7.05 g/cm³", "Neighbours: V has 10 V (2 at 2.37 and 8 at 2.90 Å) and 4 Ge at 2.65 Å. Ge has 12 V at 2.65 Å [icosahedron].", "Formation energy: −0.443 eV per atom, from bcc V (space group Im-3m) and Ge (space group Fd-3m).", "Magnetism: ferrimagnetic, with a net moment of 0.44 μB per formula unit (μ₀M = 0.096 T). Spins are opposed in all of the V–V pairs at 2.37 Å. The moments within atomic spheres, whose radii are about 0.4 of each atom's shortest bond and so grow with it, are V 1.10, 0.13 and −0.96 μB. r²SCAN searched the magnetic orders from ten collinear starts, and its best with opposed spins was then relaxed in r²SCANh, as were parallel spins. In r²SCANh it lies 17.8 meV per V below them, give or take 67 on these k-meshes, which is too little to rank them. In r²SCAN itself, the best order with opposed spins lies 1.1 meV per V above parallel spins.", "This order strains the crystal by up to 0.2% and shifts atoms by up to 0.01 Å, which is averaged out in the structure above.", "r²SCANh began from r²SCAN's result, and ran on a coarser k-mesh. r²SCAN doesn't end in one state on that mesh and on the usual one, so it can't correct the energy for that mesh, which may leave it off by up to 50 meV per atom.", "r²SCAN had relaxed the crystal to 13.27 Å³ per atom.", "Band gap (r²SCANh): none, so it is a metal."], "on_the_method": {"caveats": ["Its ground state is ferrimagnetic by opposed spins, unequal in size or number, on sites that are all alike in the starting structure."]}}, "run_times": {"this_calculation": ["r²SCAN single point, 14 runs: from 4 s (8 atoms, 108 k-points, spin-polarised) to 53 s (8 atoms, 500 k-points, spin-polarised, light settings) on 4 vCPUs, summing to 4.2 min.", "r²SCAN single point, 5 runs (16 atoms, spin-polarised): from 5 s (250 k-points, light settings) to 2.5 min (432 k-points) on 16 vCPUs, summing to 3.3 min.", "r²SCAN relaxation (8 atoms, 500 k-points, spin-polarised, 4 steps): 4 s on 16 vCPUs (AMD EPYC).", "r²SCAN single point (16 atoms, 432 k-points, spin-polarised): 31 s on 16 vCPUs (AMD EPYC).", "r²SCAN single point (16 atoms, 54 k-points, spin-polarised): 64 s on 4 vCPUs (AMD EPYC).", "r²SCANh single point, 4 runs: from 34 s (8 atoms, 108 k-points) to 8.4 min (16 atoms, 54 k-points, spin-polarised) on 16 vCPUs, summing to 16 min.", "r²SCANh relaxation, 2 runs (spin-polarised, 4 steps): 1.7 min (8 atoms, 108 k-points) and 39 min (16 atoms, 54 k-points) on 16 vCPUs.", "Together these used 16 vCPU-hours."]}}